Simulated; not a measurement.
{"material": "AgMg(110) on Zr-ended ZrB₂(0001) (aluminium diboride structure)", "family": "metal films on borides", "design": {"metal": "AgMg(110)", "substrate": "ZrB2(0001):Zr"}, "interface": "AgMg(110) on Zr-ended ZrB₂(0001) (aluminium diboride structure)", "metal_structure": "caesium chloride", "model": "A clean film on a clean face, at 0 K. It is strained to a common cell with at least six of its atoms to a layer, and never to a smaller one or a multiple of that, even where the two lattices match, so it usually meets the face at many different sites. The work of adhesion is the work to part them, or twice the metal's surface energy if that is less. The contact angle follows from it by the Young–Dupré equation.", "method": "r²SCAN+rVV10 with PAW at 450 eV, in the DFT code. The learned potential PET-MAD searched for the face's reconstruction and the film's placing, and DFT relaxed the lowest that it found, with the ceramic's lower half held and the film's outer layers rigid. There is no dipole correction. Each material's crystal and surface energy, and an insulator's band edges, were calculated once beforehand, and aren't among this design's timed runs.", "check_against_measurements": {"summary": "The work of adhesion was compared with published wetting, mostly read at second hand (Samsonov 1973, Passerone 2006 and 2007, and others). Nearly all is of liquid drops, whose works were divided by 0.78, the median ratio of the liquids' measured tensions to the calculated surface energies. On 18 pairs, changes were 1.21 J/m² off, against 1.36 for predicting none. All 18 were calculated to wet fully, though 13 were measured at over 90°, perhaps on oxidised faces. Each value is then twice the metal's surface energy, whatever the substrate. With one disputed pair, Cu on TiB₂, the method is no better than predicting no change. The height is unchecked. Those pairs are all on TiB₂, ZrB₂ and HfB₂, so the other borides are unchecked, as are films of Sb, Bi and compounds.", "properties": {"work of adhesion": {"bar": "missed, with an error in a change of 1.21 J/m² where at most 0.45 was allowed, and 55% of signs right where 80% were needed", "least_change_taken_as_resolved": "1.3 J/m²"}}}, "warnings": ["The film is perfectly ordered, and none of its elements is let gather at a face. Its contact angle is only formal."], "caution": "Some of these results are doubtful; see the notes after them.", "work_of_adhesion_J_per_m2": 2.18, "work_to_part_J_per_m2": 2.84, "work_to_part_before_sides_relax_J_per_m2": 3.01, "work_to_part_by_PET_MAD_J_per_m2": 2.54, "given_back_as_sides_relax_J_per_m2": {"film": 0.16, "ceramic": 0.01}, "contact_angle_degrees": 0, "metal_surface_energy_J_per_m2": 1.09, "ceramic_surface_energy_mean_of_both_faces_J_per_m2": 4.35, "first_layer_above_highest_ceramic_atom_angstrom": 2.65, "first_layer_to_nearest_ceramic_atom": {"Ag–B": {"least_angstrom": 4.17, "mean_angstrom": 4.34, "film_atoms": 6, "film_atoms_near_the_least": 6, "near_means_within_angstrom": 0.35}, "Ag–Zr": {"least_angstrom": 2.82, "mean_angstrom": 2.89, "film_atoms": 6, "film_atoms_near_the_least": 6, "near_means_within_angstrom": 0.35}, "Mg–B": {"least_angstrom": 4.42, "mean_angstrom": 4.52, "film_atoms": 6, "film_atoms_near_the_least": 6, "near_means_within_angstrom": 0.35}, "Mg–Zr": {"least_angstrom": 3.0, "mean_angstrom": 3.07, "film_atoms": 6, "film_atoms_near_the_least": 6, "near_means_within_angstrom": 0.35}}, "in_the_top_angstrom_of_a_cell_of_the_bare_face": "1 Zr", "area_angstrom2": 86.7, "film_principal_strains": [-0.0178, -0.0376], "angle_as_laid_between_film_shortest_in_plane_bond_and_face_shortest_repeat_degrees": 19.1, "k_mesh": [5, 2, 1], "crystals": ["AgMg is indexed in Pm-3m, with a = 3.288 Å, as DFT relaxed it. It started from the Crystallography Open Database's entry 1509456, which PET-MAD relaxed first."], "structure_relaxed_by_PET_MAD": {"cell_angstrom": [[-0.0, 5.48, 0.0], [-15.82, 0.0, 0.0], [0.0, 0.0, 29.535]], "elements": ["B", "B", "B", "B", "B", "B", "B", "B", "B", "B", "B", "B", "B", "B", "B", "B", "B", "B", "B", "B", "Zr", "Zr", "Zr", "Zr", "Zr", "Zr", "Zr", "Zr", "Zr", "Zr", "B", "B", "B", "B", "B", "B", "B", "B", "B", "B", "B", "B", "B", "B", "B", "B", "B", "B", "B", "B", "Zr", "Zr", "Zr", "Zr", "Zr", "Zr", "Zr", "Zr", "Zr", "Zr", "B", "B", "B", "B", "B", "B", "B", "B", "B", "B", "B", "B", "B", "B", "B", "B", "B", "B", "B", "B", "Zr", "Zr", "Zr", "Zr", "Zr", "Zr", "Zr", "Zr", "Zr", "Zr", "Mg", "Mg", "Mg", "Mg", "Mg", "Mg", "Ag", "Ag", "Ag", "Ag", "Ag", "Ag", "Mg", "Mg", "Mg", "Mg", "Mg", "Mg", "Ag", "Ag", "Ag", "Ag", "Ag", "Ag", "Mg", "Mg", "Mg", "Mg", "Mg", "Mg", "Ag", "Ag", "Ag", "Ag", "Ag", "Ag", "Mg", "Mg", "Mg", "Mg", "Mg", "Mg", "Ag", "Ag", "Ag", "Ag", "Ag", "Ag"], "positions_angstrom": [[-12.654, 1.827, 5.5], [-14.236, 4.567, 5.5], [-9.491, 1.827, 5.5], [-11.073, 4.567, 5.5], [-6.327, 1.827, 5.5], [-7.909, 4.567, 5.5], [-3.163, 1.827, 5.5], [-4.745, 4.567, 5.5], [-15.818, 1.827, 5.5], [-1.581, 4.567, 5.5], [-11.074, 0.914, 5.5], [-12.656, 3.654, 5.5], [-7.91, 0.914, 5.5], [-9.492, 3.654, 5.5], [-4.747, 0.914, 5.5], [-6.328, 3.654, 5.5], [-1.583, 0.914, 5.5], [-3.165, 3.654, 5.5], [-14.238, 0.914, 5.5], [-0.001, 3.654, 5.5], [-12.656, 0.0, 7.142], [-14.238, 2.74, 7.142], [-9.492, 0.0, 7.142], [-11.074, 2.74, 7.142], [-6.328, 0.0, 7.142], [-7.91, 2.74, 7.142], [-3.164, 0.0, 7.142], [-4.746, 2.74, 7.142], [-15.82, 0.0, 7.142], [-1.582, 2.74, 7.142], [-12.656, 1.827, 8.954], [-14.238, 4.567, 8.954], [-9.492, 1.827, 8.954], [-11.074, 4.567, 8.954], [-6.328, 1.827, 8.954], [-7.91, 4.567, 8.954], [-3.164, 1.827, 8.954], [-4.746, 4.567, 8.954], [-0.0, 1.827, 8.954], [-1.582, 4.567, 8.954], [-11.074, 0.913, 8.954], [-12.656, 3.653, 8.954], [-7.91, 0.913, 8.954], [-9.492, 3.653, 8.954], [-4.746, 0.913, 8.954], [-6.328, 3.653, 8.954], [-1.582, 0.913, 8.954], [-3.164, 3.653, 8.954], [-14.238, 0.913, 8.954], [0.0, 3.653, 8.954], [-12.653, -0.0, 10.736], [-14.236, 2.74, 10.733], [-9.492, 0.0, 10.738], [-11.072, 2.74, 10.738], [-6.329, 0.002, 10.735], [-7.911, 2.742, 10.737], [-3.165, 0.002, 10.734], [-4.747, 2.742, 10.733], [0.001, 0.002, 10.731], [-1.582, 2.744, 10.731], [-12.653, 1.823, 12.515], [-14.238, 4.564, 12.505], [-9.488, 1.83, 12.516], [-11.073, 4.564, 12.521], [-6.326, 1.825, 12.514], [-7.912, 4.57, 12.517], [-3.167, 1.833, 12.507], [-4.742, 4.566, 12.51], [-15.821, 1.83, 12.504], [-1.577, 4.573, 12.5], [-11.076, 0.911, 12.519], [-12.65, 3.646, 12.514], [-7.908, 0.917, 12.518], [-9.489, 3.658, 12.522], [-4.742, 0.914, 12.51], [-6.325, 3.654, 12.51], [-1.577, 0.921, 12.501], [-3.168, 3.655, 12.507], [-14.236, 0.914, 12.505], [0.002, 3.659, 12.505], [-12.687, -0.022, 14.223], [-14.244, 2.729, 14.209], [-9.5, 0.023, 14.235], [-11.05, 2.726, 14.246], [-6.316, -0.011, 14.219], [-7.889, 2.754, 14.24], [-3.126, 0.009, 14.207], [-4.763, 2.735, 14.239], [0.012, 0.014, 14.236], [-1.588, 2.763, 14.2], [-11.51, 5.802, 16.982], [-25.005, 7.443, 16.95], [-14.512, 4.091, 16.949], [-19.799, 5.602, 17.052], [-16.797, 7.163, 16.956], [-22.122, 3.835, 16.947], [-14.099, 6.74, 16.758], [-11.942, 8.635, 16.912], [-17.211, 4.494, 16.714], [-22.38, 6.681, 16.828], [-19.385, 8.249, 16.844], [-24.716, 4.604, 16.871], [-13.032, 7.513, 19.33], [-10.377, 3.854, 19.298], [-15.655, 5.647, 19.354], [-20.934, 7.492, 19.296], [-18.29, 3.833, 19.316], [-23.567, 5.67, 19.308], [-13.008, 4.779, 19.288], [-10.374, 6.599, 19.417], [-15.668, 8.387, 19.294], [-20.957, 4.745, 19.427], [-18.302, 6.577, 19.315], [-23.571, 8.407, 19.27], [-11.698, 5.656, 21.71], [-24.881, 7.483, 21.71], [-14.335, 3.829, 21.71], [-19.608, 5.656, 21.71], [-16.971, 7.483, 21.71], [-22.244, 3.829, 21.71], [-14.335, 6.569, 21.71], [-11.698, 8.396, 21.71], [-16.971, 4.743, 21.71], [-22.244, 6.569, 21.71], [-19.608, 8.396, 21.71], [-24.881, 4.743, 21.71], [-13.016, 7.483, 24.035], [-10.38, 3.829, 24.035], [-15.653, 5.656, 24.035], [-20.926, 7.483, 24.035], [-18.29, 3.829, 24.035], [-23.563, 5.656, 24.035], [-13.016, 4.743, 24.035], [-10.38, 6.569, 24.035], [-15.653, 8.396, 24.035], [-20.926, 4.743, 24.035], [-18.29, 6.569, 24.035], [-23.563, 8.396, 24.035]]}, "structure_relaxed_by_DFT": {"cell_angstrom": [[-0.0, 5.48, 0.0], [-15.82, 0.0, 0.0], [0.0, 0.0, 29.535]], "elements": ["B", "B", "B", "B", "B", "B", "B", "B", "B", "B", "B", "B", "B", "B", "B", "B", "B", "B", "B", "B", "Zr", "Zr", "Zr", "Zr", "Zr", "Zr", "Zr", "Zr", "Zr", "Zr", "B", "B", "B", "B", "B", "B", "B", "B", "B", "B", "B", "B", "B", "B", "B", "B", "B", "B", "B", "B", "Zr", "Zr", "Zr", "Zr", "Zr", "Zr", "Zr", "Zr", "Zr", "Zr", "B", "B", "B", "B", "B", "B", "B", "B", "B", "B", "B", "B", "B", "B", "B", "B", "B", "B", "B", "B", "Zr", "Zr", "Zr", "Zr", "Zr", "Zr", "Zr", "Zr", "Zr", "Zr", "Mg", "Mg", "Mg", "Mg", "Mg", "Mg", "Ag", "Ag", "Ag", "Ag", "Ag", "Ag", "Mg", "Mg", "Mg", "Mg", "Mg", "Mg", "Ag", "Ag", "Ag", "Ag", "Ag", "Ag", "Mg", "Mg", "Mg", "Mg", "Mg", "Mg", "Ag", "Ag", "Ag", "Ag", "Ag", "Ag", "Mg", "Mg", "Mg", "Mg", "Mg", "Mg", "Ag", "Ag", "Ag", "Ag", "Ag", "Ag"], "positions_angstrom": [[-12.654, 1.827, 5.5], [-14.236, 4.567, 5.5], [-9.491, 1.827, 5.5], [-11.073, 4.567, 5.5], [-6.327, 1.827, 5.5], [-7.909, 4.567, 5.5], [-3.163, 1.827, 5.5], [-4.745, 4.567, 5.5], [-15.818, 1.827, 5.5], [-1.581, 4.567, 5.5], [-11.074, 0.914, 5.5], [-12.656, 3.654, 5.5], [-7.91, 0.914, 5.5], [-9.492, 3.654, 5.5], [-4.747, 0.914, 5.5], [-6.328, 3.654, 5.5], [-1.583, 0.914, 5.5], [-3.165, 3.654, 5.5], [-14.238, 0.914, 5.5], [-0.001, 3.654, 5.5], [-12.656, 0.0, 7.142], [-14.238, 2.74, 7.142], [-9.492, 0.0, 7.142], [-11.074, 2.74, 7.142], [-6.328, 0.0, 7.142], [-7.91, 2.74, 7.142], [-3.164, 0.0, 7.142], [-4.746, 2.74, 7.142], [-15.82, 0.0, 7.142], [-1.582, 2.74, 7.142], [-12.656, 1.827, 8.954], [-14.238, 4.567, 8.954], [-9.492, 1.827, 8.954], [-11.074, 4.567, 8.954], [-6.328, 1.827, 8.954], [-7.91, 4.567, 8.954], [-3.164, 1.827, 8.954], [-4.746, 4.567, 8.954], [0.0, 1.827, 8.954], [-1.582, 4.567, 8.954], [-11.074, 0.913, 8.954], [-12.656, 3.653, 8.954], [-7.91, 0.913, 8.954], [-9.492, 3.653, 8.954], [-4.746, 0.913, 8.954], [-6.328, 3.653, 8.954], [-1.582, 0.913, 8.954], [-3.164, 3.653, 8.954], [-14.238, 0.913, 8.954], [0.0, 3.653, 8.954], [-12.654, -0.001, 10.737], [-14.236, 2.739, 10.736], [-9.492, -0.001, 10.739], [-11.072, 2.74, 10.74], [-6.328, 0.0, 10.737], [-7.91, 2.74, 10.736], [-3.164, 0.0, 10.738], [-4.747, 2.739, 10.736], [0.002, 0.001, 10.732], [-1.582, 2.742, 10.736], [-12.649, 1.824, 12.51], [-14.237, 4.565, 12.502], [-9.489, 1.83, 12.509], [-11.072, 4.566, 12.513], [-6.328, 1.825, 12.507], [-7.912, 4.57, 12.509], [-3.167, 1.828, 12.506], [-4.744, 4.566, 12.51], [-15.82, 1.831, 12.502], [-1.579, 4.572, 12.501], [-11.075, 0.91, 12.511], [-12.65, 3.647, 12.509], [-7.911, 0.914, 12.511], [-9.491, 3.655, 12.514], [-4.744, 0.909, 12.508], [-6.327, 3.652, 12.504], [-1.58, 0.916, 12.503], [-3.169, 3.653, 12.505], [-14.235, 0.912, 12.501], [0.002, 3.656, 12.505], [-12.689, -0.021, 14.202], [-14.238, 2.722, 14.191], [-9.499, 0.017, 14.214], [-11.051, 2.729, 14.228], [-6.327, -0.006, 14.198], [-7.892, 2.753, 14.206], [-3.13, 0.002, 14.198], [-4.768, 2.727, 14.222], [0.013, 0.014, 14.212], [-1.592, 2.765, 14.183], [-11.528, 5.773, 16.998], [-25.003, 7.427, 16.939], [-14.525, 4.078, 16.924], [-19.792, 5.623, 17.074], [-16.819, 7.167, 16.948], [-22.135, 3.831, 16.922], [-14.127, 6.718, 16.72], [-11.978, 8.606, 16.862], [-17.219, 4.499, 16.669], [-22.373, 6.685, 16.782], [-19.399, 8.277, 16.817], [-24.721, 4.587, 16.833], [-13.033, 7.496, 19.279], [-10.383, 3.84, 19.235], [-15.656, 5.64, 19.3], [-20.937, 7.484, 19.25], [-18.288, 3.834, 19.277], [-23.563, 5.662, 19.24], [-13.018, 4.764, 19.276], [-10.367, 6.586, 19.382], [-15.663, 8.38, 19.259], [-20.961, 4.729, 19.386], [-18.295, 6.577, 19.31], [-23.569, 8.398, 19.273], [-11.702, 5.658, 21.664], [-24.885, 7.485, 21.664], [-14.339, 3.832, 21.664], [-19.612, 5.658, 21.664], [-16.976, 7.485, 21.664], [-22.249, 3.832, 21.664], [-14.339, 6.572, 21.664], [-11.702, 8.398, 21.664], [-16.976, 4.745, 21.664], [-22.249, 6.572, 21.664], [-19.612, 8.398, 21.664], [-24.885, 4.745, 21.664], [-13.021, 7.485, 23.989], [-10.384, 3.832, 23.989], [-15.657, 5.658, 23.989], [-20.93, 7.485, 23.989], [-18.294, 3.832, 23.989], [-23.567, 5.658, 23.989], [-13.021, 4.745, 23.989], [-10.384, 6.572, 23.989], [-15.657, 8.398, 23.989], [-20.93, 4.745, 23.989], [-18.294, 6.572, 23.989], [-23.567, 8.398, 23.989]]}, "work_of_adhesion_is_capped": "The calculated work to part is larger than the metal's own work of cohesion, so the work of adhesion is the latter. The work to part is the interface's, and a margin of under about 0.1 J/m² doesn't settle which would break first.", "notes_on_the_results": {"known_limit": "The work to part is the strained film's, while the metal's surface energy is the unstrained one. The contact angle, the cap on the work of adhesion and any interface energy therefore mix the two, and may be biased where the strain changes the film's area by over 5%, as it does in this cell. The size of that bias wasn't calculated. "}, "run_times": ["search of a film's placings with PET-MAD (138 atoms): 56 s on 16 vCPUs (AMD EPYC).", "r²SCAN+rVV10 relaxation of a slab, 5 runs (48 to 138 atoms): 31 to 335 s each on 16 vCPUs (AMD EPYC, Intel Xeon)."]}